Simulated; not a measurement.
{"formula": "Ag2(NH3)(N5)2", "space_group": "P2_1/c", "property": "spin–orbit splittings at the band edges", "method": {"name": "r²SCAN with spin–orbit coupling", "program": "dft", "known_error": "In our tests on 11 semiconductors with no atom heavier than tellurium, r²SCAN's split-off energies were typically 5% under the measured ones (in Carrier and Wei, arXiv:cond-mat/0403409), while its gaps are usually too narrow, and its spin splittings have had only one test against measurement (Sakano et al., arXiv:1205.3005)."}, "notes": ["The bands, and so the gap, were made self-consistent with spin–orbit coupling, with no atom moved.", "The crystal has an inversion, which with time reversal keeps every level twofold, so no band's spins are split.", "Coordinates of k are in the reciprocal axes of the conventional cell.", "The remaining notes are on the crystal's structure and ground state.", "The gap in r²SCAN is typically 20 to 30% too narrow, by our tests."], "structure": {"cell": {"a": 9.047, "b": 9.049, "c": 9.928, "beta": 108.55}, "sites": [["Ag", "2a", 0, 0, 0], ["Ag", "2d", 0.5, 0, 0.5], ["Ag", "4e", 0.2405, 0.1752, 0.7447], ["N", "4e", 0.003, 0.6002, 0.1849], ["N", "4e", 0.0128, 0.0408, 0.6546], ["N", "4e", 0.1287, 0.5927, 0.9069], ["N", "4e", 0.1453, 0.1358, 0.3585], ["N", "4e", 0.1881, 0.6382, 0.6078], ["N", "4e", 0.2263, 0.0164, 0.4153], ["N", "4e", 0.3934, 0.6403, 0.4084], ["N", "4e", 0.3996, 0.5378, 0.3162], ["N", "4e", 0.4203, 0.1927, 0.1715], ["N", "4e", 0.4856, 0.0699, 0.2337], ["N", "4e", 0.495, 0.236, 0.0836], ["H", "4e", 0.1512, 0.7257, 0.6533], ["H", "4e", 0.2354, 0.6775, 0.5345], ["H", "4e", 0.2739, 0.5849, 0.6837]], "relaxed_in": "r²SCAN", "starting_structure": "a measured one from the Crystallography Open Database"}, "values": {"r²SCAN_gap_without_the_coupling_eV": 3.41, "r²SCAN_gap_with_the_coupling_eV": 3.38, "valence_top_at": "zone-boundary point k = (0.5, 0, 0)", "conduction_bottom_at": "near k = (0.25, 0.29, −0.04)", "valence_spin_splitting_meV": 0, "valence_spin_splitting_coefficient_α_eV_Å": 0, "conduction_spin_splitting_meV": 0, "conduction_spin_splitting_coefficient_α_eV_Å": 0}, "ground_state": {"method": "r²SCAN", "program": "dft", "energy_above_hull_meV_per_atom": 390, "magnetic_order": "none"}, "notes_on_the_results": {"notes": ["Without the coupling, neither edge is a threefold level that lies clear of the other bands, so no split-off energy is given."]}, "run_times": {"this_property": ["r²SCAN+SOC single point with band energies (64 atoms, 18 k-points, with a search for the band edges over many further k-points): 1.9 min on 16 vCPUs (Intel Xeon)."]}}